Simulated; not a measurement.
{"formula": "Mg14ZnSi", "space_group": "Amm2", "property": "plasma frequency and Fermi velocity", "method": {"name": "r²SCAN", "program": "The DFT code and BoltzTraP2 26.3.1", "known_error": "In our tests on 28 metals, its plasma frequencies missed the measured ones by 13% in the median and were mostly too high, most of all in the magnets Fe and FeSn, at 1.7 and 2.6 times the measured."}, "notes": ["BoltzTraP2 interpolated the bands from 5370 irreducible k-points. The sums over the Fermi surface are at 300 K, without spin–orbit coupling. The plasma frequency is Drude's, unscreened. All electrons are taken to have one mean free path λ, which isn't calculated. Correlations that make electrons heavier are left out."], "values": {"plasma_frequency_eV": 5.08, "rms_fermi_velocity_1e5_m_per_s": 7.34, "resistivity_times_mean_free_path_1e-16_ohm_m2": 14.8, "lowest_plasma_frequency_eV": 4.97, "highest_plasma_frequency_eV": 5.13, "resistivity_times_mean_free_path_along_best_axis_1e-16_ohm_m2": 14.5, "resistivity_times_mean_free_path_along_worst_axis_1e-16_ohm_m2": 15.3}, "structure": {"cell": {"a": 9.971, "b": 6.371, "c": 10.698}, "sites": [["Mg", "2a", 0, 0, -0.0001], ["Mg", "2a", 0, 0, 0.5], ["Mg", "4c", 0.2515, 0, 0.1712], ["Mg", "4c", 0.2528, 0, 0.6713], ["Mg", "4d", 0, 0.2494, 0.7539], ["Mg", "4e", 0.5, 0.2492, 0.2401], ["Mg", "8f", 0.2705, 0.2502, 0.4255], ["Zn", "2b", 0.5, 0, 0.0056], ["Si", "2b", 0.5, 0, 0.5058]], "relaxed_in": "r²SCAN", "starting_structure": "a calculated one from the Alexandria database"}, "ground_state": {"method": "r²SCAN", "program": "dft", "energy_above_hull_meV_per_atom": 87, "magnetic_order": "none"}, "notes_on_the_results": {"notes": ["The plasma frequency is 5.13 eV along c, 5.12 along a and 4.97 along b, with a root mean square of 5.08. On their own k-mesh, these sums have 0.39 states per eV and atom at the Fermi level.", "The resistivity times λ is 14.5 × 10⁻¹⁶ Ω m² along a, 14.7 along c and 15.3 along b, with a harmonic mean of 14.8."]}, "run_times": {"this_property": ["r²SCAN single point with band energies, 13 runs (16 atoms, 144 k-points): from 13 s (bands at 52 k-points) to 2.4 min (bands at 1,790 k-points) on 16 vCPUs, summing to 14 min.", "BoltzTraP2, band interpolation and Boltzmann transport, 5 runs (16 atoms, 10 bands): from 6 s (52 irreducible k-points) to 24 s (1,799 irreducible k-points) on 4 vCPUs (AMD EPYC), summing to 55 s.", "BoltzTraP2, band interpolation and Boltzmann transport (16 atoms, 10 bands, 5,370 irreducible k-points): 98 s on 32 vCPUs (AMD EPYC).", "Together these used 4.6 vCPU-hours."]}}